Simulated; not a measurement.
{"material": "amorphous SiO₂/largely crystalline HfO₂ with an oxide layer of 75% Li and 25% Na", "family": "dipole layers between amorphous silica and largely crystalline hafnia", "design": {"dopant": "Li", "codopant": "Na", "share": 25}, "added_cations_1e14_per_cm2": {"Li": 5.44, "Na": 1.81}, "method": "Learned potentials made this structure. NEP89 quenched the two films, and PET-MAD relaxed them, and then, with every mass set to 25 u, melted the middle of the stack at 5000 K, held it at 3200 K for 4.5 ps, cooled it to 1400 K in 9 ps and then to 100 K, and relaxed it. r²SCAN at 500 eV (PAW, Γ point, dipole correction) then relaxed it for up to 12 steps, towards 0.12 eV/Å. Atoms tagged 0 stayed where the potentials put them, and those tagged 2 moved as one body. The undoped stacks' and crystalline oxides' values were calculated beforehand in the DFT code, with the same PAW files. A threshold shift is the vacuum step of a blank, which is the same stack with a layer of HfO₂, less this stack's.", "check_against_measurements": "This method missed its check: for six elements, differences between mean shifts were 0.32 V off, where 0.25 was allowed and predicting no change gives 0.44. That supports a large change's direction, and not its size. The other quantities are unchecked. No measured shift was compared for Li. No measured shift was compared for Na.", "limits": "There is no silicon channel, gate metal or fixed charge, and the layer was put at the interface by hand. The potentials have no explicit long-range electrostatics. PET-MAD's energies favour large dipoles more than r²SCAN's do, so it probably exaggerates differences between layers. The slab's free faces can set its gap. The melt's height is fixed by an assumed volume for each oxide, which the added thickness mostly repeats.", "note": "This is one small glass. Its step scatters from glass to glass by 0.6 to 1.2 V, depending on the layer, so only the mean of many is a prediction. A state's shares are as the DFT code divides it among the atoms, and another division would give other shares.", "zero_of_the_shifts": "The blank only adds HfO₂ to HfO₂, which should shift nothing, yet its vacuum step lies 0.26 ± 0.05 V from that of the stack with no layer, for an unknown cause. So the zero of these shifts is unsure by about that much, and those from the blank were mostly more negative than the measured ones.", "threshold_shift_of_all_cells_V": {"mean": -1.028, "standard_error": 0.078, "cells": 127, "mean_from_the_stack_with_no_layer": -0.762}, "r2SCAN": {"vacuum_step_hafnia_less_silica_eV": 0.024, "slab_gap_eV": 4.135, "highest_filled_state_shares": {"Si": 0.0, "O": 0.94, "Hf": 0.05, "Li": 0.0, "Na": 0.0}, "lowest_empty_state_shares": {"Si": 0.16, "O": 0.64, "Hf": 0.01, "Li": 0.05, "Na": 0.15}, "threshold_shift_V": -2.329, "largest_force_left_eV_per_angstrom": 0.114, "dopants": {"Li": {"effective_coordination_number": 2.85, "oxygen_bond_angstrom": 1.926, "share_of_its_oxygens_on_Si": 0.93, "share_of_its_oxygens_on_Hf": 0.14}, "Na": {"effective_coordination_number": 3.1, "oxygen_bond_angstrom": 2.267, "share_of_its_oxygens_on_Si": 1.0, "share_of_its_oxygens_on_Hf": 0.14}}, "Si_O_Si_bridges": 41, "oxygens_on_one_Si": 14, "O_O_bonds": 0}, "structure_from_the_learned_potentials": {"cell_angstrom": [10.5, 10.5, 28.0], "elements": "Si O Si Si Si O O Si O O Si O O O O O Si O Si O O O O Si O Si Si O O O O Si O O O Si Si Si O O O Si Si Si Si O Si O O O O O O Si O O Si O O O O O O O O O Si O O Si O O Hf Hf O O O O Hf O Hf O O O O O O O Hf O O O O Hf Hf O O O Hf Hf O O Hf Hf O O O Hf O O O O O O O Hf Hf O Hf O O O O O O O O Hf O Hf O Hf Hf O O Hf O Hf O Hf O Hf Hf O O Li Li Li Li Li Na Na O O Li O", "tags": "000101000001100001110101011000110100001110110110101011000011010011101011212221211122111211212222122122212211221122212211112211121211211221221111111111111111", "positions_angstrom": [[4.517, 4.554, 6.371], [3.075, 4.313, 7.065], [4.161, 9.939, 6.388], [5.306, 7.314, 13.099], [8.043, 7.101, 6.454], [4.363, 0.757, 10.379], [4.951, 3.144, 5.715], [3.866, 0.668, 8.869], [1.1, 3.578, 8.731], [8.564, 9.489, 8.82], [5.426, 1.963, 6.732], [9.334, 6.99, 13.267], [9.585, 1.86, 14.395], [9.339, 2.092, 8.459], [1.422, 2.11, 6.624], [8.844, 5.83, 5.857], [1.598, 0.598, 7.205], [4.565, 7.793, 14.385], [2.362, 0.552, 14.101], [4.861, 7.974, 11.621], [9.036, 8.365, 6.516], [3.664, 3.383, 12.464], [6.899, 2.22, 7.297], [8.334, 4.137, 11.585], [2.257, 0.732, 8.683], [4.582, 6.447, 10.951], [8.743, 9.759, 10.444], [7.51, 6.721, 7.952], [4.508, 1.939, 8.086], [8.569, 0.456, 6.563], [10.258, 4.362, 15.281], [8.169, 7.126, 12.156], [5.689, 4.797, 7.478], [3.142, 6.061, 10.49], [2.621, 10.382, 6.169], [6.006, 6.187, 8.25], [9.541, 4.578, 6.573], [8.461, 1.982, 7.078], [0.709, 6.947, 14.83], [5.719, 6.163, 9.822], [8.382, 8.306, 11.117], [9.264, 9.726, 7.352], [3.06, 3.531, 13.947], [1.078, 5.404, 15.037], [1.624, 3.633, 7.178], [7.863, 0.442, 10.961], [10.456, 8.019, 13.878], [5.227, 0.574, 5.917], [5.025, 5.793, 12.44], [0.638, 4.596, 6.314], [1.92, 4.774, 13.791], [5.017, 7.252, 7.53], [10.327, 10.082, 10.903], [1.262, 9.602, 11.569], [9.304, 4.631, 8.207], [4.519, 5.859, 5.38], [5.155, 7.275, 5.903], [0.322, 10.137, 7.397], [3.771, 10.376, 14.424], [1.884, 0.379, 12.486], [6.736, 7.377, 5.519], [9.63, 9.196, 14.585], [4.384, 8.617, 5.482], [4.37, 9.854, 8.028], [6.935, 7.404, 13.228], [9.607, 3.598, 10.624], [9.094, 3.408, 14.495], [8.979, 3.137, 6.056], [2.333, 9.119, 10.539], [10.008, 3.449, 9.092], [1.706, 5.265, 16.51], [8.08, 5.729, 11.365], [3.676, 2.799, 21.1], [1.967, 6.891, 18.269], [8.919, 1.388, 20.614], [3.678, 1.427, 22.574], [1.928, 3.917, 20.797], [5.411, 2.418, 16.983], [0.177, 2.803, 21.095], [7.282, 2.503, 18.874], [5.269, 0.99, 18.378], [3.684, 7.834, 19.03], [5.424, 1.389, 20.614], [3.674, 6.687, 22.545], [8.509, 7.609, 16.778], [0.203, 7.928, 18.905], [7.076, 10.406, 18.881], [1.931, 9.174, 20.786], [5.2, 6.57, 18.499], [8.644, 4.867, 17.677], [7.176, 4.248, 22.618], [3.471, 5.406, 18.366], [3.673, 4.245, 22.62], [0.179, 8.057, 21.066], [5.424, 5.395, 22.183], [8.924, 3.914, 20.803], [8.402, 10.413, 16.785], [3.682, 9.483, 22.604], [8.929, 0.133, 22.191], [10.011, 0.372, 15.703], [5.424, 3.915, 20.808], [0.178, 4.248, 22.612], [7.179, 8.054, 21.07], [3.817, 3.786, 17.199], [0.175, 6.687, 22.538], [5.422, 6.642, 20.592], [3.734, 2.519, 18.952], [9.12, 6.684, 18.451], [5.433, 9.172, 20.788], [1.928, 6.647, 20.587], [0.94, 8.468, 12.699], [5.486, 7.73, 16.9], [7.173, 1.429, 22.575], [0.18, 9.485, 22.604], [0.178, 1.428, 22.565], [8.836, 1.107, 18.506], [3.68, 8.055, 21.067], [7.173, 6.688, 22.546], [7.192, 3.56, 17.076], [5.588, 10.198, 16.741], [9.143, 3.96, 12.983], [9.126, 2.412, 16.938], [8.92, 6.644, 20.588], [7.183, 9.484, 22.609], [0.362, 5.48, 18.606], [3.439, 0.107, 17.978], [2.52, 8.021, 16.726], [1.928, 5.395, 22.176], [7.649, 3.72, 15.113], [7.173, 2.801, 21.101], [0.103, 2.567, 19.038], [7.098, 8.991, 17.393], [8.926, 5.395, 22.178], [1.913, 2.775, 17.142], [7.154, 7.567, 18.964], [5.431, 0.133, 22.192], [1.932, 1.391, 20.612], [0.125, 3.892, 17.472], [8.928, 9.172, 20.786], [1.932, 0.133, 22.19], [1.363, 10.427, 15.177], [1.915, 1.257, 18.474], [4.035, 9.018, 15.981], [0.244, 0.369, 17.72], [7.007, 3.297, 11.471], [6.47, 1.576, 10.744], [5.495, 3.92, 12.409], [4.029, 9.571, 11.144], [8.126, 7.175, 14.999], [2.535, 4.906, 11.8], [9.536, 1.486, 12.112], [2.548, 7.63, 8.99], [3.974, 3.948, 15.19], [5.761, 4.904, 17.485], [3.309, 1.739, 11.588], [2.263, 2.163, 14.27]]}, "structure_after_r2SCAN": {"cell_angstrom": [10.5, 10.5, 28.0], "elements": "Si O Si Si Si O O Si O O Si O O O O O Si O Si O O O O Si O Si Si O O O O Si O O O Si Si Si O O O Si Si Si Si O Si O O O O O O Si O O Si O O O O O O O O O Si O O Si O O Hf Hf O O O O Hf O Hf O O O O O O O Hf O O O O Hf Hf O O O Hf Hf O O Hf Hf O O O Hf O O O O O O O Hf Hf O Hf O O O O O O O O Hf O Hf O Hf Hf O O Hf O Hf O Hf O Hf Hf O O Li Li Li Li Li Na Na O O Li O", "tags": "000101000001100001110101011000110100001110110110101011000011010011101011212221211122111211212222122122212211221122212211112211121211211221221111111111111111", "positions_angstrom": [[4.517, 4.554, 6.371], [3.075, 4.313, 7.065], [4.161, 9.939, 6.388], [5.32, 7.097, 13.105], [8.043, 7.101, 6.454], [4.359, 0.635, 10.379], [4.951, 3.144, 5.715], [3.866, 0.668, 8.869], [1.1, 3.578, 8.731], [8.564, 9.489, 8.82], [5.426, 1.963, 6.732], [9.375, 6.699, 13.035], [9.514, 1.452, 14.3], [9.339, 2.092, 8.459], [1.422, 2.11, 6.624], [8.844, 5.83, 5.857], [1.598, 0.598, 7.205], [4.618, 7.464, 14.438], [2.349, 0.164, 14.093], [4.757, 7.78, 11.673], [9.036, 8.365, 6.516], [3.68, 3.114, 12.495], [6.899, 2.22, 7.297], [8.261, 3.899, 11.553], [2.257, 0.732, 8.683], [4.552, 6.264, 10.967], [8.733, 9.544, 10.462], [7.51, 6.721, 7.952], [4.508, 1.939, 8.086], [8.569, 0.456, 6.563], [10.168, 3.907, 15.243], [8.133, 6.895, 12.043], [5.689, 4.797, 7.478], [3.137, 5.772, 10.526], [2.621, 10.382, 6.169], [6.006, 6.187, 8.25], [9.541, 4.578, 6.573], [8.461, 1.982, 7.078], [0.618, 6.516, 14.739], [5.686, 6.132, 9.809], [8.347, 8.023, 10.937], [9.264, 9.726, 7.352], [3.037, 3.176, 13.967], [0.958, 4.98, 15.02], [1.624, 3.633, 7.178], [7.866, 0.185, 11.084], [10.468, 7.648, 13.786], [5.227, 0.574, 5.917], [5.072, 5.58, 12.411], [0.638, 4.596, 6.314], [1.861, 4.37, 13.805], [5.017, 7.252, 7.53], [10.318, 9.798, 10.954], [1.282, 9.291, 11.537], [9.304, 4.631, 8.207], [4.519, 5.859, 5.38], [5.155, 7.275, 5.903], [0.322, 10.137, 7.397], [3.711, 9.986, 14.548], [2.001, 0.021, 12.434], [6.736, 7.377, 5.519], [9.551, 8.734, 14.539], [4.384, 8.617, 5.482], [4.37, 9.854, 8.028], [6.954, 7.263, 13.14], [9.611, 3.524, 10.623], [9.004, 2.987, 14.44], [8.979, 3.137, 6.056], [2.274, 8.833, 10.416], [10.008, 3.449, 9.092], [1.532, 4.845, 16.508], [7.942, 5.472, 11.327], [3.637, 2.191, 21.087], [1.907, 6.344, 18.24], [8.881, 0.78, 20.601], [3.64, 0.819, 22.561], [1.89, 3.309, 20.784], [5.391, 1.873, 16.947], [0.139, 2.194, 21.082], [7.233, 1.896, 18.824], [5.29, 0.457, 18.364], [3.622, 7.263, 19.02], [5.386, 0.78, 20.601], [3.635, 6.078, 22.532], [8.474, 7.073, 16.771], [0.15, 7.357, 18.884], [7.081, 9.82, 18.915], [1.892, 8.566, 20.773], [5.149, 6.016, 18.492], [8.613, 4.291, 17.671], [7.138, 3.639, 22.605], [3.418, 4.854, 18.31], [3.634, 3.636, 22.607], [0.141, 7.449, 21.053], [5.386, 4.787, 22.171], [8.886, 3.306, 20.79], [8.375, 9.857, 16.78], [3.644, 8.875, 22.591], [8.891, -0.476, 22.179], [9.909, -0.029, 15.666], [5.386, 3.307, 20.795], [0.14, 3.639, 22.6], [7.141, 7.445, 21.057], [3.826, 3.228, 17.213], [0.137, 6.079, 22.525], [5.383, 6.034, 20.579], [3.715, 1.92, 18.939], [9.071, 6.113, 18.44], [5.395, 8.563, 20.776], [1.89, 6.038, 20.575], [1.014, 8.157, 12.686], [5.406, 7.242, 16.958], [7.135, 0.821, 22.562], [0.142, 8.876, 22.591], [0.14, 0.82, 22.552], [8.817, 0.531, 18.492], [3.642, 7.446, 21.054], [7.135, 6.079, 22.533], [7.163, 3.016, 17.05], [5.621, 9.701, 16.761], [9.017, 3.635, 12.963], [9.107, 1.842, 16.882], [8.882, 6.035, 20.576], [7.144, 8.876, 22.596], [0.308, 4.895, 18.656], [3.403, -0.424, 17.847], [2.449, 7.517, 16.718], [1.889, 4.787, 22.164], [7.565, 3.208, 15.092], [7.135, 2.193, 21.088], [0.064, 1.993, 19.008], [7.068, 8.428, 17.422], [8.888, 4.787, 22.166], [1.895, 2.283, 17.136], [7.12, 6.972, 18.958], [5.393, -0.475, 22.18], [1.894, 0.782, 20.599], [0.084, 3.368, 17.459], [8.89, 8.564, 20.774], [1.893, -0.475, 22.177], [1.221, 10.055, 15.031], [1.884, 0.725, 18.437], [3.969, 8.598, 16.09], [0.232, -0.144, 17.64], [6.959, 3.038, 11.358], [6.448, 1.294, 10.821], [5.474, 3.678, 12.345], [3.979, 9.35, 10.994], [8.245, 7.198, 14.906], [2.578, 4.629, 11.868], [9.6, 1.267, 12.051], [2.251, 7.161, 9.055], [3.922, 3.564, 15.234], [5.743, 4.338, 17.529], [3.312, 1.461, 11.672], [2.274, 1.779, 14.226]]}, "run_times": ["melt and quench of 2 cells with the learned potential PET-MAD, 64 runs (156 atoms): 2,222 to 4,991 s each on 4 vCPUs (AMD EPYC, Intel Xeon).", "r²SCAN relaxation, 127 runs (156 atoms): 95 to 758 s each on 16 vCPUs (AMD EPYC, Intel Xeon).", "HSE06 single point, 4 runs (156 atoms): 324 to 595 s each on 16 vCPUs (AMD EPYC, Intel Xeon)."]}